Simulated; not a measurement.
{"formula": "Ni3VS4", "space_group": "P-43m", "property": "orbital make-up of the electronic states", "method": {"name": "r²SCAN, with Löwdin's projections of the states", "program": "our DFT code", "known_error": "In our tests on 61 crystals, our DFT code and VASP agreed within 0.05 eV on a centre and 1 point on a share nine times in ten, but another choice of orbitals often changes a share by 10 to 60% of itself, and typically moves a centre by 0.1 eV, or by 0.3 for an early metal's d and 0.7 for a metal's p."}, "notes": ["Our DFT code projects the states on free atoms' orbitals, made orthogonal by Löwdin's method, and our own script averages over energy, so counts and shares are approximate.", "A shell's centre is the mean energy of the middle 80% of its filled states, over all its element's atoms, and its marks are the means around their 10% and 90% points. Its count includes its share of the bonds, so a formally empty shell has one too.", "Energies are from the Fermi level, and states are counted down to −12 eV, or −17 for V 3d and S 3p. A shell may have gaps between its marks, so its centre is a mean and needn't be a level. Weight in a distant band can pull a mark far out, and the centre too.", "Densities of states are of both spins, and are converged to about 5%, except beside narrow peaks and in dips. Those at the Fermi level are averaged over about 0.1 eV, so beside a steep edge they take in its tail.", "The rest of the states lies in shells that aren't named, such as most elements' outer s, or in no orbital, as between the atoms. Most metals' empty p shells aren't projected on, so their neighbours' counts and shares take in part of that weight.", "The remaining notes are on the crystal's structure and ground state.", "Without a U, r²SCAN can turn an insulating sulfide or selenide with moments into a metal, as r²SCAN did GaV₄S₈ in our tests, though most such metals had no gap in HSE06 either.", "r²SCAN can give a metal moments that are too large, or that the real one lacks, and can choose the wrong order."], "values": {"filled_shells": {"Ni 3d": {"electrons_per_atom": 8.7, "centre_eV": -2.05, "lower_mark_eV": -4.5, "upper_mark_eV": -0.6}, "V 3d": {"electrons_per_atom": 4.1, "centre_eV": -2.93, "lower_mark_eV": -7.2, "upper_mark_eV": -0.7}, "S 3p": {"electrons_per_atom": 4.6, "centre_eV": -4.4, "lower_mark_eV": -6.0, "upper_mark_eV": -1.6}}, "states_at_the_fermi_level_per_eV_per_atom": 0.3, "mean_states_per_eV_per_atom_in_ranges_from_the_fermi_level": {"−1.5 to 0 eV": 1.04, "−0.3 to 0 eV": 0.33, "0 to 0.3 eV": 0.38, "0 to 1.5 eV": 0.26}, "shares_at_the_fermi_level_percent": {"Ni 3d": 68, "S 3p": 19, "V 3d": 9, "the rest": 4}, "states_at_the_fermi_level_per_eV_per_atom_of_its_element": {"Ni 3d": 0.55, "V 3d": 0.23, "S 3p": 0.11}}, "structure": {"cell": {"a": 5.24}, "sites": [["Ni", "3c", 0, 0.5, 0.5], ["V", "1b", 0.5, 0.5, 0.5], ["S", "4e", 0.2582, 0.2582, 0.2582]], "relaxed_in": "r²SCAN", "starting_structure": "a calculated one from the Open Quantum Materials Database"}, "ground_state": {"method": "r²SCAN", "program": "our DFT code", "energy_above_hull_meV_per_atom": 5, "magnetic_order": "ferromagnetic"}, "notes_on_the_results": {"notes": ["Within 1.5 eV of the Fermi level the density of states, per eV and atom and averaged over about 0.1 eV, is highest (1.79) at the lower end of that range. Unaveraged, it is under 0.002, as in a gap or a very light band, from about +1.05 to +1.40 eV."]}, "run_times": {"this_property": ["Our DFT code, r²SCAN single point with density of states (8 atoms, 7×7×7 k-mesh, 13×13×13 k-mesh for the density of states, spin-polarised): 19 s on 16 vCPUs (AMD EPYC)."]}}